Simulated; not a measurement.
{"formula": "SrMgNiF6", "space_group": "P-31c", "property": "band gap", "method": {"name": "HSE06, without phonons or spin–orbit coupling", "program": "dft", "known_error": "In our tests on 44 magnetic insulators of 3d metals, HSE06 missed the measured gap, mostly an edge of absorption, by 0.7 eV on average, and was usually too wide."}, "notes": ["Excitations within a partly filled d shell can absorb light far below this gap.", "The remaining notes are on the crystal's structure and ground state.", "r²SCAN+U can choose the wrong magnetic order, or give one to a crystal that really has none."], "caution": "The crystal's structure or ground state is in some doubt; see the notes after the results.", "values": {"band_gap_eV": 6.64, "gap_type": "direct", "valence_top_at": "M", "conduction_bottom_at": "M", "least_direct_gap_eV": 6.64, "sizes_of_the_largest_moments_within_atomic_spheres_μB": {"Ni": 1.76}}, "structure": {"cell": {"a": 5.235, "c": 10.438}, "sites": [["Sr", "2b", 0, 0, 0], ["Mg", "2c", "1/3", "2/3", 0.25], ["Ni", "2d", "2/3", "1/3", 0.25], ["F", "12i", 0.0034, 0.3673, 0.1447]], "relaxed_in": "r²SCAN+U (U = 2.4 eV on Ni)", "starting_structure": "a calculated one from the Alexandria database"}, "ground_state": {"method": "r²SCAN+U", "program": "dft", "energy_above_hull_meV_per_atom": 18, "band_gap_eV": 5.54, "magnetic_order": "ferromagnetic", "kind_of_order_is_decided_in_this_method": false}, "notes_on_the_results": {"notes": ["Both edges belong to the minority spin.", "The remaining notes are on the crystal's structure and ground state.", "The magnetic order is undecided, since the lowest states are too close to rank with confidence."]}, "run_times": {"this_property": ["HSE06 single point with band energies (18 atoms, 32 k-points, bands at 1 k-point, spin-polarised): 41 s on 16 vCPUs (AMD EPYC)."]}}